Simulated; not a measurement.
{"formula": "Ba2Rh3PtSn4", "space_group": "P-4m2", "property": "orbital make-up of the electronic states", "method": {"name": "r²SCAN, with Löwdin's projections of the states", "program": "our DFT code", "known_error": "In our tests on 61 crystals, our DFT code and VASP agreed within 0.05 eV on a centre and 1 point on a share nine times in ten, but another choice of orbitals often changes a share by 10 to 60% of itself, and typically moves a centre by 0.1 eV, or by 0.3 for an early metal's d and 0.7 for a metal's p."}, "notes": ["Our DFT code projects the states on free atoms' orbitals, made orthogonal by Löwdin's method, and our own script averages over energy, so counts and shares are approximate.", "A shell's centre is the mean energy of the middle 80% of its filled states, over all its element's atoms, and its marks are the means around their 10% and 90% points. Its count includes its share of the bonds, so a formally empty shell has one too.", "Energies are from the Fermi level, and states are counted down to −12 eV, or −17 for Ba 5p, Sn 5s and Sn 5p. A shell may have gaps between its marks, so its centre is a mean and needn't be a level. Weight in a distant band can pull a mark far out, and the centre too.", "Densities of states are of both spins, and are converged to about 5%, except beside narrow peaks and in dips. Those at the Fermi level are averaged over about 0.1 eV, so beside a steep edge they take in its tail.", "The rest of the states lies in shells that aren't named, such as most elements' outer s, or in no orbital, as between the atoms. Most metals' empty p shells aren't projected on, so their neighbours' counts and shares take in part of that weight.", "The empty d shell of Ba is projected on for the shares, and not for the counts.", "The d shell of Ba is wide enough to take in part of the neighbours' states, so its weight at the Fermi level can be too high.", "These states are calculated without spin–orbit coupling, which would split Ba 5p, Pt 5d and Sn 5p."], "values": {"filled_shells": {"Ba 5p": {"electrons_per_atom": 6.0, "centre_eV": -13.34, "lower_mark_eV": -13.5, "upper_mark_eV": -12.4}, "Rh 4d": {"electrons_per_atom": 8.6, "centre_eV": -2.1, "lower_mark_eV": -3.6, "upper_mark_eV": -0.9}, "Pt 5d": {"electrons_per_atom": 9.1, "centre_eV": -3.35, "lower_mark_eV": -4.6, "upper_mark_eV": -1.9}, "Sn 5s": {"electrons_per_atom": 1.5, "centre_eV": -7.6, "lower_mark_eV": -9.0, "upper_mark_eV": -3.1}, "Sn 5p": {"electrons_per_atom": 2.8, "centre_eV": -2.91, "lower_mark_eV": -5.9, "upper_mark_eV": -0.5}}, "states_at_the_fermi_level_per_eV_per_atom": 0.7, "mean_states_per_eV_per_atom_in_ranges_from_the_fermi_level": {"−1.5 to 0 eV": 0.64, "−0.3 to 0 eV": 0.76, "0 to 0.3 eV": 0.63, "0 to 1.5 eV": 0.51}, "shares_at_the_fermi_level_percent": {"Rh 4d": 33, "Sn 5p": 33, "Ba 5d": 16, "Pt 5d": 7, "Sn 5s": 4, "the rest": 7}, "states_at_the_fermi_level_per_eV_per_atom_of_its_element": {"Ba 5d": 0.56, "Rh 4d": 0.78, "Pt 5d": 0.47, "Sn 5s": 0.065, "Sn 5p": 0.58}}, "structure": {"cell": {"a": 4.712, "c": 10.648}, "sites": [["Ba", "2g", 0, 0.5, 0.2438], ["Rh", "1a", 0, 0, 0], ["Rh", "2g", 0, 0.5, 0.6248], ["Pt", "1b", 0.5, 0.5, 0], ["Sn", "1c", 0.5, 0.5, 0.5], ["Sn", "1d", 0, 0, 0.5], ["Sn", "2g", 0, 0.5, 0.879]], "relaxed_in": "r²SCAN", "starting_structure": "a calculated one from the Alexandria database"}, "ground_state": {"method": "r²SCAN", "program": "our DFT code", "energy_above_hull_meV_per_atom": 48, "magnetic_order": "none"}, "notes_on_the_results": {"notes": ["Within 1.5 eV of the Fermi level the density of states, per eV and atom and averaged over about 0.1 eV, is highest (0.89) at −1.35 eV. Within 1.5 eV of the Fermi level it is lowest (0.39) at +1.25 eV."]}, "run_times": {"this_property": ["Our DFT code, r²SCAN single point with density of states, 2 runs (10 atoms, 256 k-points, 1,372-point k-mesh for the density of states): 44 to 46 s each on 16 vCPUs (AMD EPYC).", "Of these, the runs added for the analysis of the shells (methods run: r²SCAN) used 12 vCPU-minutes.", "Of these, the runs added for the analysis of the Fermi level (methods run: r²SCAN) used 12 vCPU-minutes.", "A calculation may also rest on runs that weren't added for it."]}}